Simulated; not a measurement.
{"series": "on hydroxylated anatase TiO₂(001), with 4.7 terminal OH per nm²: a precursor of Ti binds at O–H and loses NMe₂ as HNMe₂", "what_changes": "the rest of the precursor", "about": "These values are gathered from the members' own records, and the series may have further members that aren't given here. A pair of members is compared in the methods that have both. The methods disagree on it if two put it in opposite orders, each by more than any stated margin, and it's otherwise too close to tell if one is within that margin. Signs are counted likewise. A percentage is null where the mean size is within the margin. Agreement between methods doesn't show that they're right.", "quantities": [{"quantity": "the reaction energy, in eV", "methods_and_checks": ["Plane-wave PAW DFT on slabs in the DFT code, with no zero-point terms. A learned potential proposed the structures, r²SCAN+rVV10 converged them, and any other method is a single point on those. This sort of step missed our check against measurements. Against 4 measured apparent activation energies, of silanes with silica's OH and of water with Al–CH₃, with zero-point terms added, r²SCAN+rVV10 was off by 0.27 eV on average (31% of their mean size), and too low in 2. On the same structures the error was 0.26 eV (30%) in HSE06-D3(BJ), 0.28 eV (33%) in rev-vdW-DF2, 0.48 eV (56%) in RPBE. Of 5 differences over 0.3 eV between those cases, r²SCAN+rVV10 had the right sign in 3, and was off by 0.45 eV (55%) on average. One reference was measured in supercritical CO₂, and one is our slope through two measured rates. No barrier of a metal precursor, or on a nitride, was checked. As a rough test of energies, one molecule's ligand exchanges in r²SCAN+rVV10 released this share of a whole cycle's measured heat, which includes the film's condensation: 72% for Al₂O₃. RPBE has no dispersion term, so can put a state that dispersion binds, as it does a large adsorbed molecule, far too high. The methods' agreement is therefore also counted without it."], "members": [{"member": "Ti(NMe₂)₄", "r²SCAN+rVV10": -1.63, "HSE06-D3(BJ)": -1.77, "rev-vdW-DF2": -1.48, "RPBE": -0.71}, {"member": "TiCp(NMe₂)₃", "note": "Its own record lists a doubt.", "r²SCAN+rVV10": -1.75, "HSE06-D3(BJ)": -1.89, "rev-vdW-DF2": -1.53, "RPBE": -0.54}], "agreement": {"margin": 0.03, "all methods but RPBE": {"on_each_member's_sign": {"agree": 2, "disagree": 0}, "on_each_pair's_order": {"agree": 1, "disagree": 0}}, "all methods": {"on_each_member's_sign": {"agree": 2, "disagree": 0}, "on_each_pair's_order": {"agree": 0, "disagree": 1}}, "HSE06-D3(BJ) against r²SCAN+rVV10": {"on_each_member's_sign": {"agree": 2, "disagree": 0}, "on_each_pair's_order": {"agree": 1, "disagree": 0}, "mean_difference": -0.14, "mean_absolute_difference_as_percent_of_the_mean_size": 8.3, "mean_absolute_difference_in_changes_between_members_as_percent_of_their_mean_size": 0.0}, "rev-vdW-DF2 against r²SCAN+rVV10": {"on_each_member's_sign": {"agree": 2, "disagree": 0}, "on_each_pair's_order": {"agree": 1, "disagree": 0}, "mean_difference": 0.185, "mean_absolute_difference_as_percent_of_the_mean_size": 10.9, "mean_absolute_difference_in_changes_between_members_as_percent_of_their_mean_size": 58.3}, "RPBE against r²SCAN+rVV10": {"on_each_member's_sign": {"agree": 2, "disagree": 0}, "on_each_pair's_order": {"agree": 0, "disagree": 1}, "mean_difference": 1.06, "mean_absolute_difference_as_percent_of_the_mean_size": 63.0, "mean_absolute_difference_in_changes_between_members_as_percent_of_their_mean_size": 241.7}}}]}